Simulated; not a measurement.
{"formula": "PrPt4B", "space_group": "P6/mmm", "property": "electric field gradients and quadrupole couplings", "method": {"name": "r²SCAN", "program": "our DFT code", "known_error": "These runs use's own PAW data, which differ from the ground state's."}, "notes": ["The gradients are for atoms at rest. Vzz is the tensor's principal value of largest size. A coupling is the size of eQVzz/h, for the isotope's tabulated quadrupole moment Q (Stone, IAEA, INDC(NDS)-0833, 2021). A site's number counts its element's sites in the structure's order.", "Spin–orbit coupling is left out, which can move the gradients at and beside Pt. In our tests it moved some heavy elements' by next to nothing, and Bi's in Bi₂Se₃ by over half.", "In our tests on five metals of lanthanides with 4f in the core, each relaxed in both codes, our DFT code's and VASP's gradients at atoms other than the lanthanide and Pt differed by up to a quarter, and small ones and their asymmetries by more.", "Any hyperfine field from the 4f moments of Pr is left out.", "The remaining notes are on the crystal's structure and ground state.", "Pr is calculated as trivalent, with its 4f electrons held in the core, so their moment and levels are left out. Its PAW file is pslibrary's, regenerated with an added f projector that was set by agreement with VASP.", "The ground state's values with spin–orbit coupling are our DFT code's without it, plus the changes that VASP finds in r²SCAN, since our DFT code can't add it with our PAW files that hold 4f electrons in the core."], "caution": "Some of these results are doubtful; see the notes after them.", "structure": {"cell": {"a": 5.48, "c": 7.656}, "sites": [["Pr", "1a", 0, 0, 0], ["Pr", "1b", 0, 0, 0.5], ["Pt", "2c", "1/3", "2/3", 0], ["Pt", "6i", 0.5, 0, 0.3002], ["B", "2d", "1/3", "2/3", 0.5]], "relaxed_in": "r²SCAN", "starting_structure": "a calculated one from the Materials Project"}, "values": {"sites": {"Pr1": {"Vzz_1e21_V_per_m2": null}, "Pr2": {"Vzz_1e21_V_per_m2": null}, "Pt1": {"Vzz_1e21_V_per_m2": -14.0, "asymmetry": 0.0, "Vzz_axis": "along c"}, "Pt2": {"Vzz_1e21_V_per_m2": -19.8, "asymmetry": 0.61, "Vzz_axis": "at right angles to c"}, "B": {"Vzz_1e21_V_per_m2": -0.34, "asymmetry": 0.0, "isotope": "11B", "quadrupole_coupling_size_MHz": 0.338, "highest_NQR_line_MHz": 0.169}}}, "ground_state": {"method": "r²SCAN", "program": "our DFT code", "energy_above_hull_meV_per_atom": 3, "magnetic_order_without_4f_moments": "none"}, "notes_on_the_results": {"notes": ["In 10²¹ V/m², Vzz comes out as +19.5 (asymmetry 0.00) at Pr1 and +13.8 (asymmetry 0.00) at Pr2. That isn't given as a value, since the 4f electrons are frozen as a round shell, which leaves out their own gradient.", "By Löwdin's projections in our DFT code, Pt1's d orbitals hold 9.09 electrons, and dxy + dx²−y² − (dxz + dyz)/2 − dz² is +0.14, with z along the axis of Vzz; Pt2's d orbitals hold 8.89 electrons, and dxy + dx²−y² − (dxz + dyz)/2 − dz² is +0.14, with z along the axis of Vzz. These counts move charge from anions to cations, so they compare only between sites with like neighbours, and to about 0.03 electron. A positive imbalance makes Vzz more positive, but uneven p orbitals, which aren't counted, often outweigh it.", "The gradient at Pt1 and Pt2 is what is left of large parts that cancel.", "At B, a coarser mesh of k-points may change the gradient by up to a quarter, or by 0.04 × 10²¹ V/m² where it is small.", "We haven't compared a gradient at Pt1 and Pt2 with measurement, so the known error doesn't cover it."]}, "run_times": {"this_property": ["Our DFT code, r²SCAN single point with electric field gradients (12 atoms, 1,296 k-points): 40 s on 4 vCPUs (Intel Xeon).", "Our DFT code, r²SCAN single point with electric field gradients on a coarser k-mesh as a check (12 atoms, 567 k-points): 22 s on 4 vCPUs (Intel Xeon).", "Our DFT code, r²SCAN single point (12 atoms, 567 k-points): 28 s on 4 vCPUs (AMD EPYC).", "Together these used 6.0 vCPU-minutes."]}}